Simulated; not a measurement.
{"formula": "Na2MgRhO4", "space_group": "P2/m", "property": "orbital make-up of the electronic states", "method": {"name": "r²SCAN, with Löwdin's projections of the states", "program": "our DFT code", "known_error": "In our tests on 61 crystals, our DFT code and VASP agreed within 0.05 eV on a centre and 1 point on a share nine times in ten, but another choice of orbitals often changes a share by 10 to 60% of itself, and typically moves a centre by 0.1 eV, or by 0.3 for an early metal's d and 0.7 for a metal's p."}, "notes": ["Our DFT code projects the states on free atoms' orbitals, made orthogonal by Löwdin's method, and our own script averages over energy, so counts and shares are approximate.", "A shell's centre is the mean energy of the middle 80% of its filled states, over all its element's atoms, and its marks are the means around their 10% and 90% points. Its count includes its share of the bonds, so a formally empty shell has one too.", "What a shell has below the lowest energy that is counted, as in the 2s bands of N, O and F, is left out, so its count can be short.", "Energies are from the Fermi level, and states are counted down to −12 eV. A shell may have gaps between its marks, so its centre is a mean and needn't be a level. Weight in a distant band can pull a mark far out, and the centre too.", "Densities of states are of both spins, and are converged to about 5%, except beside narrow peaks and in dips. Those at the Fermi level are averaged over about 0.1 eV, so beside a steep edge they take in its tail.", "The rest of the states lies in shells that aren't named, such as most elements' outer s, or in no orbital, as between the atoms. Most metals' empty p shells aren't projected on, so their neighbours' counts and shares take in part of that weight.", "The remaining notes are on the crystal's structure and ground state.", "Without a U, r²SCAN can turn an insulating oxide or halide with moments into a metal.", "r²SCAN can give a metal moments that are too large, or that the real one lacks, and can choose the wrong order."], "caution": "The crystal's structure or ground state is in some doubt; see the notes after the results.", "structure": {"cell": {"a": 5.222, "b": 3.082, "c": 5.554, "beta": 108.68}, "sites": [["Na", "1a", 0, 0, 0], ["Na", "1e", 0.5, 0.5, 0], ["Mg", "1f", 0, 0.5, 0.5], ["Rh", "1g", 0.5, 0, 0.5], ["O", "2m", 0.2439, 0, 0.7023], ["O", "2n", 0.2761, 0.5, 0.2973]], "relaxed_in": "r²SCAN", "starting_structure": "a calculated one from the Alexandria database"}, "values": {"filled_shells": {"Rh 4d": {"electrons_per_atom": 7.0, "centre_eV": -3.29, "lower_mark_eV": -6.0, "upper_mark_eV": -0.5}, "O 2p": {"electrons_per_atom": 5.1, "centre_eV": -3.32, "lower_mark_eV": -5.7, "upper_mark_eV": -1.3}}, "states_at_the_fermi_level_per_eV_per_atom": 0.41, "mean_states_per_eV_per_atom_in_ranges_from_the_fermi_level": {"−1.5 to 0 eV": 0.43, "−0.3 to 0 eV": 0.35, "0 to 0.3 eV": 0.33, "0 to 1.5 eV": 0.084}, "shares_at_the_fermi_level_percent": {"Rh 4d": 53, "O 2p": 45, "the rest": 3}, "states_at_the_fermi_level_per_eV_per_atom_of_its_element": {"Rh 4d": 1.74, "O 2p": 0.37}}, "ground_state": {"method": "r²SCAN", "program": "our DFT code", "energy_above_hull_meV_per_atom": 4, "magnetic_order": "ferromagnetic", "kind_of_order_is_decided_in_this_method": false}, "notes_on_the_results": {"notes": ["Within 1.5 eV of the Fermi level the density of states, per eV and atom and averaged over about 0.1 eV, is highest (0.72) at −0.65 eV. It stays above half of that from −1.18 to −0.48 eV. Within 1.5 eV of the Fermi level it is lowest (0.000) at +1.25 eV.", "The remaining notes are on the crystal's structure and ground state.", "The magnetic order is undecided, since the lowest states are too close to rank with confidence.", "The ground state leaves out spin–orbit coupling, which is strong on Rh, and can change or remove the moments, and with them the order and any gap."]}, "run_times": {"this_property": ["Our DFT code, r²SCAN single point with density of states (8 atoms, 588 k-points, 3,549-point k-mesh for the density of states, spin-polarised): 69 s on 16 vCPUs (Intel Xeon)."]}}